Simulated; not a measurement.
{"formula": "Ca3Fe2Si3O12", "space_group": "Ia-3d", "property": "relaxed structure and ground state", "method": {"name": "r²SCAN+D3", "program": "dft", "in_general": "The crystal is relaxed with density functional theory in a plane-wave PAW code, using r²SCAN+D3, with spin. That is r²SCAN, a meta-GGA functional, with the D3(BJ) correction for dispersion forces. DFT starts from a learned potential's guess (PET-MAD or PET-OMat) where that lies near the starting structure, and from the starting structure too where the guess goes far. A few collinear magnetic orders are tried wherever a moment survives, and the relaxation keeps the starting symmetry unless such an order lowers it. All this is at 0 K, for perfectly ordered crystals, without zero-point energy, spin–orbit coupling or a Hubbard U. D3 adds an attraction between pairs of atoms, whose strength goes by their elements and their numbers of neighbours. It is used with Becke–Johnson damping and without its three-body term. D4 has one, but its pair terms differ too, since they depend on charges and have other fitted numbers. In the binding between layers, chains or molecules, that difference outweighed the triples in about half of 38 crystals that we compared. For some elements the pairs' strength can change abruptly with the number of neighbours, which put steps of up to 75 meV per atom in the energies of their measured crystals as we scaled the cells. Such steps turned up with Cr, Mn, Fe, Co, Ni, Ge, Mo, Tc, Ru, Pd, In, Sn, W, Re, Tl and Pb, though seldom with some of them."}, "notes": ["The dispersion term of r²SCAN+D3 can change abruptly with an atom's number of neighbours. As we scaled measured crystals' cells, this put steps of up to 43 meV per atom in the energies of some with Fe. We didn't check this crystal or its elements' references for such a step. One could make its cell and energy wrong."], "structure": {"cell": {"a": 12.026}, "sites": [["Ca", "24c", 0.125, 0, 0.25], ["Fe", "16a", 0, 0, 0], ["Si", "24d", 0.375, 0, 0.25], ["O", "96h", 0.0395, 0.0494, 0.6556]], "relaxed_in": "r²SCAN+D3", "starting_structure": "a measured one from the Crystallography Open Database", "before_relaxation": {"space_group": "Ia-3d", "cell": {"a": 12.064}, "sites": [["Ca", "24c", 0.125, 0, 0.25], ["Fe", "16a", 0, 0, 0], ["Si", "24d", 0.375, 0, 0.25], ["O", "96h", 0.0393, 0.0486, 0.6554]]}}, "values": {"volume_Å3_per_atom": 10.87, "density_g_per_cm3": 3.88, "formation_energy_eV_per_atom": -2.929, "band_gap_eV": 1.97, "least_direct_gap_eV": 2.0, "magnetic_order": "antiferromagnetic", "net_spin_moment_μB_per_formula_unit": 0.0, "largest_atomic_spin_moment_μB": 3.98}, "measured": ["Measured at an unlisted temperature: a = 12.064 Å (Pilati et al., Acta Crystallographica B, 1996; COD 2101484). The relaxed volume is 0.9% smaller. In the measured cell, the relaxed fractional coordinates put every atom within 0.01 Å of its measured place."], "notes_on_the_results": {"notes": ["Relaxed Ca₃Fe₂Si₃O₁₂: space group Ia-3d, 80 atoms in the primitive cell, 10.87 Å³ per atom, 3.88 g/cm³", "Neighbours: Ca has 8 O (4 at 2.36 and 4 at 2.49 Å). Fe has 6 O at 2.02 Å [FeO₆ octahedron]. Si has 4 O at 1.64 Å [SiO₄ tetrahedron, angles 102 to 113°]. O has 1 Si at 1.64 Å, 1 Fe at 2.02 Å (Si–O–Fe 133°) and 2 Ca at 2.36 and 2.49 Å. The shortest Ca–Si distance is 3.01 Å, Ca–Fe 3.36 Å, Fe–Si 3.36 Å, Ca–Ca 3.68 Å and Si–Si 3.68 Å.", "Formation energy: −2.929 eV per atom, from fcc Ca (space group Fm-3m), ferromagnetic bcc Fe (space group Im-3m), Si (space group Fd-3m) and O₂ molecules.", "Magnetism: antiferromagnetic, with no net moment. Spins are opposed in half of the Fe–Fe pairs at 5.21 Å and in all at 6.01 Å. The spins form (111) layers 1.7 Å apart, two up and two down. The moments within atomic spheres, whose radii are about 0.4 of each atom's shortest bond and so grow with it, are Fe ±3.98, O ±0.09 μB.", "This is the lowest state found from 16 collinear starts. On the structure relaxed from parallel spins, rougher runs with fewer k-points give the states these energies in meV per Fe, by the share of Fe–Fe pairs that are opposed: this order (half at 5.21 Å and all at 6.01 Å), −12.6; half at 5.21 Å and 2/3 at 6.01 Å, −10.3; 5/8 at 5.21 Å and half at 6.01 Å, −10.1; half at 5.21 Å and 7/12 at 6.01 Å, −9.5; all at 5.21 Å and none at 6.01 Å, −9.3; parallel, 0. With the full k-points, and relaxed only where that promised a gain, this state lies 12.5 meV per Fe below parallel spins. This order promised next to none, so its structure is the one to which the parallel start relaxed. The list leaves out further states, from −9.0 up.", "Band gap (r²SCAN+D3): 1.97 eV, indirect. The least direct gap is 2.00 eV. That is in the zone of the magnetic cell, which is twice as large as the crystal's primitive cell and folds its bands."]}, "run_times": {"this_calculation": ["The learned potential PET-OMat, first guess at the structure, which DFT may not use (80 atoms): 8 s on 4 vCPUs (Intel Xeon).", "r²SCAN+D3 single point, 19 runs (spin-polarised): from 12 s (80 atoms, 2×2×2 k-mesh, light settings) to 4.0 min (80 atoms, 4×4×4 k-mesh) on 16 vCPUs, summing to 13 min.", "r²SCAN+D3 single point (80 atoms, 2×2×2 k-mesh, light settings): 17 s on 4 vCPUs (AMD EPYC).", "r²SCAN+D3 relaxation (80 atoms, 3×3×3 k-mesh, spin-polarised, 5 steps): 56 s on 16 vCPUs (AMD EPYC).", "r²SCAN+D3 single point with band energies, 3 runs (160 atoms, 32 k-points, spin-polarised): from 2.1 min (bands at 4 k-points) to 2.9 min (bands at 6 k-points) on 16 vCPUs (AMD EPYC), summing to 7.7 min.", "s-dftd3, D3 dispersion energies at several volumes (80 atoms): 1 s on 4 vCPUs (AMD EPYC).", "Together these used 5.7 vCPU-hours."]}}